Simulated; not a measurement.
{"formula": "NaGa2UBr8", "space_group": "P2/m", "property": "refractive index and optical absorption", "method": {"name": "r²SCAN+rVV10 by independent particles, moved to HSE06's gap, without excitons, local fields, phonons or spin–orbit coupling", "program": "dft"}, "notes": ["The remaining notes are on the crystal's structure and ground state.", "A partly filled 5f shell has several states in r²SCAN, and a calculation can end in one that is up to 0.1 eV per atom above the lowest, with another gap and another ranking of the magnetic orders.", "The ground state's moments on uranium are the spins alone, without the orbital moments that spin–orbit coupling brings. The real moments on uranium, and their order, may be quite different, or they may vanish.", "r²SCAN puts the filled 5f levels of uranium too high and the empty ones too low, so the real gap may be much wider than r²SCAN's, as it was by 1.5 to 2 eV in our tests of three dioxides.", "The ground state's two gaps alone don't show whether spin–orbit coupling has inverted the bands.", "r²SCAN+rVV10 can choose the wrong magnetic order, or give one to a crystal that really has none."], "caution": "Some of these results are doubtful; see the notes after them.", "structure": {"cell": {"a": 6.583, "b": 8.416, "c": 7.017, "beta": 90.7}, "sites": [["Na", "1a", 0, 0, 0], ["Ga", "2l", 0.5, 0.2292, 0.5], ["U", "1b", 0, 0.5, 0], ["Br", "2m", 0.261, 0, 0.3453], ["Br", "2n", 0.2212, 0.5, 0.3245], ["Br", "4o", 0.2464, 0.268, 0.8534]], "relaxed_in": "r²SCAN+rVV10", "starting_structure": "a calculated one from the Alexandria database"}, "values": {"refractive_index_at_589_nm": null, "onset_of_direct_absorption_at_1_per_μm_eV": null}, "ground_state": {"method": "r²SCAN+rVV10", "program": "dft", "energy_above_hull_meV_per_atom": 173, "magnetic_order": "antiferromagnetic"}, "notes_on_the_results": {"notes": ["The unshifted direct gap is under 0.15 eV. The dipoles grow as one over that gap, and a shift doesn't shrink them, so the absorption near the edge can be far too high. So none of the figures in these notes is given as a value.", "Optical spectrum by independent particles, in the DFT code with r²SCAN+rVV10, without excitons, local fields, phonons or spin–orbit coupling. Every transition is moved up by 0.18 eV, which makes the least direct gap 0.24 eV, as in HSE06. That is also its band gap.", "The transition across r²SCAN+rVV10's least direct gap is weak: its Kane energy 2|p|²/m is 0.05 eV, as a mean over polarisations. No transition at that point up to 3.0 eV higher has a mean Kane energy of 1 eV.", "Averaged over polarisations, absorption reaches 1 per μm (10⁴ cm⁻¹) at 0.26 eV, which is 0.01 eV above the band gap of 0.24 eV, and 10 per μm at 0.54 eV. At 589 nm (2.10 eV) it is 4.4 per μm.", "Some polarisation reaches 1 per μm at 0.24 eV, and at 0.47 eV all of them do, a spread of 0.23 eV. The first polarisation lies along b and the last at 44° from c, 90° apart.", "Up to 7 eV, the mean ε₂, smoothed by 0.1 eV, has peaks of 12 at 0.6 eV, 2.7 at 3.7 eV, 3.6 at 5.0 eV and 5.1 at 6.1 eV.", "With the ions held, the mean permittivity is 12.40 in the static limit, for a long-wave index of 3.52 and a birefringence of 0.929. At 589 nm the mean refractive index is 1.91 (1.74 at 11° from c, 1.88 at 11° from a and 2.10 along b), with a birefringence of 0.359. That photon's energy lies above the direct gap, so the index there is the real part of a complex one, and can change fast with the wavelength. The mean index rises by 0.1459 from 656 to 486 nm, for an Abbe number of 6.3, which doesn't count, since the crystal absorbs at or near those wavelengths.", "Sunlight (AM1.5G) offers 69.0 mA/cm² above the band gap of 0.24 eV, of which a film 500 nm thick on a mirror, with no reflection at its front, absorbs 68.2. With only the radiative loss of a perfect absorber with that gap, the film's efficiency would be 2.8%.", "The shift exceeds the gap that it corrects, so the strength of the absorption near the edge is uncertain. In a magnet one shift for all transitions is crude, and those within an ion's own shell, which colour many such crystals, are missing. With uranium, spin–orbit coupling could lower the edge by anything from almost nothing to about 1.2 eV, and no value from this spectrum is corrected for that. If p, d or f levels of uranium form a band edge, spin–orbit coupling mixes them, which can brighten a weak or forbidden transition, though not one that parity forbids, and can shrink the spread between polarisations. r²SCAN+rVV10 misplaces the f levels of uranium, so the transitions from or to them are unreliable.", "The remaining notes are on the crystal's structure and ground state.", "The crystal's strongest bonds, judged by their lengths, formed layers before its relaxation, and now form a three-dimensional network."], "on_the_method": {"known_error": "Our tests don't cover a spectrum that fails its checks."}}, "run_times": {"this_property": ["HSE06 single point with band energies, 4 runs (24 atoms, 12 k-points, spin-polarised): from 33 min (bands at 4 k-points) to 68 min (bands at 7 k-points) on 32 vCPUs (Intel Xeon), summing to 3.4 h.", "PBEsol+U single point, 2 runs (24 atoms, 4 k-points, spin-polarised): 29 s to 4.0 min each on 4 vCPUs (Intel Xeon).", "PBEsol+U search for the lowest filling of the orbitals (24 atoms, 4 k-points, spin-polarised, light settings): 14 min on 4 vCPUs (Intel Xeon).", "r²SCAN+rVV10 single point with independent-particle optics, 2 runs (24 atoms, 120 k-points, spin-polarised): 93 s (1 k-point for the optics, 56 empty bands) and 54 min (158 empty bands, k·p interpolation between the k-points) on 16 vCPUs (AMD EPYC).", "Together these used 124 vCPU-hours."]}}